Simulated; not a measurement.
{"material": "amorphous SiO₂/largely crystalline HfO₂ with an oxide layer of 50% Ta and 50% W, at 3.6×10¹⁴ cations/cm²", "family": "thinner and thicker dipole layers between amorphous silica and largely crystalline hafnia", "design": {"dopant": "W", "codopant": "Ta", "share": 50, "cations": 4}, "added_cations_1e14_per_cm2": {"Ta": 1.81, "W": 1.81}, "method": "Learned potentials made this structure. NEP89 quenched the two films, and PET-MAD relaxed them, and then, with every mass set to 25 u, melted the middle of the stack at 5000 K, held it at 3200 K for 4.5 ps, cooled it to 1400 K in 9 ps and then to 100 K, and relaxed it. r²SCAN at 500 eV (PAW, Γ point, dipole correction) then relaxed it for up to 12 steps, towards 0.12 eV/Å. Atoms tagged 0 stayed where the potentials put them, and those tagged 2 moved as one body. The undoped stacks' and crystalline oxides' values were calculated beforehand in the DFT code, with the same PAW files. A threshold shift is the vacuum step of a blank, which is the same stack with a layer of HfO₂, less this stack's. The blank's layer has as many cations as this one. What HSE06 adds to the blank is taken from a blank with eight. No cell was tested for whether bonds still join the silica to the hafnia.", "check_against_measurements": "At this dose the method failed its check. With La, Al and Y, mean shifts from the blank were 0.165 V off, where predicting no shift gives 0.166, though the three came out in the measured order. From the stack with no layer, which wasn't the check's zero, they were 0.05 V off. The measured values were interpolated or scaled from other doses, and the other elements and quantities are unchecked at this one. Measured with Ta alone, in other stacks: about +0.1 V from a cap of unknown dose (Sato et al., VLSI Symposium 2008). No measured shift was compared for W.", "limits": "There is no silicon channel, gate metal or fixed charge, and the layer was put at the interface by hand. The potentials have no explicit long-range electrostatics. PET-MAD's energies favour large dipoles more than r²SCAN's do, so it probably exaggerates differences between layers. The slab's free faces can set its gap. The melt's height is fixed by an assumed volume for each oxide, which the added thickness mostly repeats.", "note": "This is one small glass. Its step scatters from glass to glass by 0.6 to 1.2 V, depending on the layer, so only the mean of many is a prediction. A state's shares are as the DFT code divides it among the atoms, and another division would give other shares.", "zero_of_the_shifts": "The blank only adds HfO₂ to HfO₂, which should shift nothing, yet its vacuum step lies 0.21 ± 0.05 V from that of the stack with no layer, for an unknown cause. So the zero of these shifts is unsure by about that much, and those from the blank were mostly more negative than the measured ones. This layer's mean shift is negative from the blank and positive from the stack with no layer, so the calculation doesn't show which way it moves a threshold.", "threshold_shift_of_all_cells_V": {"mean": -0.165, "standard_error": 0.078, "cells": 126, "mean_from_the_stack_with_no_layer": 0.047}, "r2SCAN": {"vacuum_step_hafnia_less_silica_eV": -1.31, "slab_gap_eV": 3.233, "highest_filled_state_shares": {"O": 0.96, "Si": 0.0, "Hf": 0.04, "W": 0.0, "Ta": 0.0}, "lowest_empty_state_shares": {"O": 0.38, "Si": 0.0, "Hf": 0.12, "W": 0.46, "Ta": 0.04}, "threshold_shift_V": 0.062, "largest_force_left_eV_per_angstrom": 0.078, "dopants": {"Ta": {"effective_coordination_number": 5.0, "oxygen_bond_angstrom": 1.94, "share_of_its_oxygens_on_Si": 0.27, "share_of_its_oxygens_on_Hf": 0.64}, "W": {"effective_coordination_number": 4.29, "oxygen_bond_angstrom": 1.823, "share_of_its_oxygens_on_Si": 0.0, "share_of_its_oxygens_on_Hf": 0.78}}, "Si_O_Si_bridges": 45, "oxygens_on_one_Si": 7, "O_O_bonds": 0}, "structure_from_the_learned_potentials": {"cell_angstrom": [10.5, 10.5, 28.0], "elements": "O O O O O O O O O O Si O O Si O Si O Si Si Si O O Si O Si Si O O O O O O O O O Si Si Si Si O O O O Si Si Si Si O O O O O O Si O Si Si Si O Si Si O O O Si O O O O O O O Hf O O Hf O O O Hf Hf O Hf O Hf Hf Hf Hf O Hf O O Hf O O O Hf Hf Hf O O O O O O O O O O O O Hf Hf O Hf Hf O O O Hf O O Hf O O O O O Hf O O O O O O Hf O O Hf O O O O Hf O O W Ta Ta W O O O O O O O O O", "tags": "000000101001100110010111001110000001011111110011010100101011101010111111111211222211112211212122112222211112221211221211111121212122122122112222111111111111111", "positions_angstrom": [[5.554, 1.892, 6.066], [6.562, 4.452, 5.557], [10.26, 9.547, 7.503], [0.335, 1.472, 8.622], [4.855, 10.169, 7.43], [3.696, 0.195, 5.089], [8.262, 5.745, 12.471], [0.95, 10.071, 5.176], [2.095, 9.225, 12.32], [6.982, 8.707, 7.531], [5.445, 3.518, 6.36], [6.699, 7.216, 17.053], [5.083, 9.613, 12.152], [2.313, 3.588, 5.993], [0.058, 5.784, 7.768], [3.512, 7.231, 9.462], [0.308, 3.706, 12.434], [0.138, 5.9, 6.154], [1.889, 1.726, 8.225], [3.757, 8.795, 11.958], [4.656, 7.613, 8.335], [2.014, 6.821, 8.985], [7.086, 4.66, 12.926], [7.922, 3.631, 9.459], [2.177, 0.62, 5.55], [10.296, 10.442, 8.832], [4.879, 3.607, 10.407], [1.245, 1.118, 11.846], [6.733, 1.41, 10.298], [8.821, 9.131, 5.472], [3.919, 3.954, 5.902], [5.776, 3.847, 7.95], [0.394, 7.495, 5.804], [2.238, 0.575, 7.158], [6.264, 9.827, 5.29], [5.838, 0.179, 11.042], [7.304, 8.705, 5.918], [3.772, 2.448, 10.684], [0.72, 5.834, 9.233], [3.442, 8.538, 10.393], [8.905, 10.222, 9.646], [6.413, 5.657, 9.957], [4.519, 1.191, 11.312], [1.527, 4.28, 11.474], [7.601, 5.665, 6.0], [6.919, 4.729, 8.754], [8.612, 9.623, 11.135], [3.763, 7.578, 12.993], [7.612, 5.646, 7.622], [3.96, 6.025, 10.423], [9.173, 5.46, 5.553], [9.977, 9.875, 12.07], [2.057, 3.175, 7.541], [10.387, 9.056, 5.96], [0.928, 9.789, 9.877], [5.102, 0.3, 5.946], [5.186, 5.12, 10.885], [5.566, 8.991, 8.296], [1.156, 4.398, 9.882], [1.004, 10.072, 11.458], [7.76, 2.568, 10.693], [7.103, 7.134, 5.463], [8.716, 1.266, 13.839], [1.957, 2.213, 5.127], [9.218, 6.742, 11.594], [1.336, 4.87, 5.643], [5.866, 9.606, 9.762], [1.814, 5.775, 11.933], [2.753, 3.257, 11.664], [10.054, 6.32, 10.283], [2.922, 1.798, 9.455], [8.38, 8.03, 11.105], [9.432, 7.306, 14.679], [8.26, 9.998, 15.982], [8.136, 7.361, 19.219], [1.293, 7.305, 21.378], [0.972, 8.746, 18.754], [6.159, 4.486, 17.45], [8.293, 5.939, 22.854], [10.044, 4.64, 22.483], [4.796, 2.056, 21.381], [4.796, 5.936, 22.85], [9.847, 3.397, 18.912], [1.721, 6.745, 17.068], [1.879, 7.131, 13.316], [8.071, 8.601, 17.597], [6.542, 9.888, 22.48], [6.546, 4.643, 22.481], [8.56, 4.924, 18.018], [6.75, 0.953, 18.647], [6.542, 8.416, 21.088], [0.712, 1.812, 14.493], [1.292, 2.054, 21.382], [9.277, 5.485, 15.446], [1.292, 8.745, 22.903], [8.291, 0.686, 22.858], [4.849, 8.115, 17.444], [0.038, 10.473, 18.967], [10.041, 9.89, 22.481], [3.044, 3.165, 21.097], [10.044, 3.166, 21.095], [8.29, 8.745, 22.9], [4.797, 3.496, 22.908], [9.642, 2.92, 16.906], [1.412, 4.156, 16.292], [5.01, 7.108, 19.108], [5.052, 1.933, 19.099], [4.79, 0.686, 22.853], [10.044, 8.415, 21.091], [3.043, 8.417, 21.091], [8.607, 10.185, 18.727], [8.293, 7.304, 21.376], [4.606, 2.886, 17.341], [3.023, 1.851, 16.772], [4.792, 7.304, 21.376], [3.044, 4.64, 22.483], [0.768, 1.896, 18.976], [1.294, 5.935, 22.851], [7.383, 10.277, 11.991], [6.747, 5.936, 18.729], [8.228, 2.199, 19.328], [7.952, 8.431, 14.001], [0.101, 5.554, 17.063], [9.188, 1.965, 11.202], [8.294, 3.497, 22.908], [6.153, 9.648, 17.86], [10.041, 5.887, 20.896], [3.494, 4.506, 17.818], [8.294, 2.053, 21.383], [6.078, 0.225, 14.536], [1.293, 3.494, 22.911], [3.036, 0.638, 20.896], [4.266, 6.647, 16.183], [3.043, 5.889, 20.897], [10.039, 0.638, 20.898], [1.114, 2.075, 16.381], [4.793, 8.744, 22.904], [6.54, 0.638, 20.897], [7.749, 3.823, 16.346], [6.656, 2.084, 16.928], [1.29, 0.685, 22.855], [6.545, 5.888, 20.893], [6.546, 3.167, 21.094], [3.042, 9.891, 22.481], [3.146, 9.09, 16.874], [7.283, 3.336, 12.047], [3.195, 5.181, 16.109], [1.364, 8.639, 16.838], [10.321, 1.929, 12.784], [7.696, 10.289, 14.283], [2.209, 5.769, 14.631], [4.239, 3.933, 15.432], [0.607, 4.828, 18.783], [5.639, 5.259, 12.437], [0.828, 8.202, 14.917], [7.154, 4.273, 14.492], [0.583, 0.032, 16.952], [9.723, 7.688, 16.779], [10.269, 7.165, 12.806]]}, "structure_after_r2SCAN": {"cell_angstrom": [10.5, 10.5, 28.0], "elements": "O O O O O O O O O O Si O O Si O Si O Si Si Si O O Si O Si Si O O O O O O O O O Si Si Si Si O O O O Si Si Si Si O O O O O O Si O Si Si Si O Si Si O O O Si O O O O O O O Hf O O Hf O O O Hf Hf O Hf O Hf Hf Hf Hf O Hf O O Hf O O O Hf Hf Hf O O O O O O O O O O O O Hf Hf O Hf Hf O O O Hf O O Hf O O O O O Hf O O O O O O Hf O O Hf O O O O Hf O O W Ta Ta W O O O O O O O O O", "tags": "000000101001100110010111001110000001011111110011010100101011101010111111111211222211112211212122112222211112221211221211111121212122122122112222111111111111111", "positions_angstrom": [[5.554, 1.892, 6.066], [6.562, 4.452, 5.557], [10.26, 9.547, 7.503], [0.335, 1.472, 8.622], [4.855, 10.169, 7.43], [3.696, 0.195, 5.089], [8.169, 5.75, 12.34], [0.95, 10.071, 5.176], [2.068, 9.318, 12.307], [6.982, 8.707, 7.531], [5.445, 3.518, 6.36], [6.429, 7.569, 17.008], [5.067, 9.63, 12.141], [2.313, 3.588, 5.993], [0.058, 5.784, 7.768], [3.481, 7.272, 9.444], [0.234, 3.858, 12.348], [0.138, 5.9, 6.154], [1.889, 1.726, 8.225], [3.724, 8.83, 11.984], [4.656, 7.613, 8.335], [1.967, 6.942, 8.955], [6.987, 4.715, 12.854], [7.92, 3.661, 9.474], [2.177, 0.62, 5.55], [10.296, 10.442, 8.832], [4.816, 3.619, 10.377], [1.166, 1.181, 11.92], [6.68, 1.445, 10.264], [8.821, 9.131, 5.472], [3.919, 3.954, 5.902], [5.776, 3.847, 7.95], [0.394, 7.495, 5.804], [2.238, 0.575, 7.158], [6.264, 9.827, 5.29], [5.791, 0.209, 11.015], [7.304, 8.705, 5.918], [3.72, 2.472, 10.701], [0.71, 5.921, 9.223], [3.437, 8.541, 10.422], [8.889, 10.249, 9.623], [6.352, 5.668, 9.919], [4.483, 1.222, 11.331], [1.527, 4.389, 11.471], [7.601, 5.665, 6.0], [6.919, 4.729, 8.754], [8.571, 9.649, 11.1], [3.663, 7.656, 13.064], [7.612, 5.646, 7.622], [3.868, 6.01, 10.354], [9.173, 5.46, 5.553], [9.924, 9.871, 12.045], [2.057, 3.175, 7.541], [10.387, 9.056, 5.96], [0.919, 9.835, 9.899], [5.102, 0.3, 5.946], [5.11, 5.139, 10.825], [5.566, 8.991, 8.296], [1.198, 4.513, 9.877], [0.945, 10.147, 11.475], [7.707, 2.592, 10.692], [7.103, 7.134, 5.463], [8.646, 1.409, 13.76], [1.957, 2.213, 5.127], [9.141, 6.783, 11.556], [1.336, 4.87, 5.643], [5.859, 9.618, 9.755], [1.809, 5.865, 11.994], [2.703, 3.305, 11.674], [10.044, 6.402, 10.275], [2.879, 1.793, 9.485], [8.294, 8.066, 11.058], [9.286, 7.568, 14.661], [8.025, 10.251, 15.89], [7.856, 7.734, 19.173], [0.993, 7.722, 21.334], [0.729, 9.096, 18.75], [5.924, 4.835, 17.411], [7.992, 6.356, 22.81], [9.743, 5.057, 22.438], [4.495, 2.472, 21.337], [4.495, 6.353, 22.806], [9.558, 3.735, 18.876], [1.49, 7.096, 17.131], [1.74, 7.286, 13.31], [7.809, 8.955, 17.536], [6.241, 10.305, 22.436], [6.246, 5.06, 22.437], [8.313, 5.277, 18.014], [6.474, 1.299, 18.635], [6.241, 8.833, 21.044], [0.561, 2.126, 14.522], [0.992, 2.471, 21.338], [9.041, 5.789, 15.479], [0.992, 9.162, 22.859], [7.991, 1.104, 22.813], [4.592, 8.483, 17.394], [-0.222, 10.806, 18.961], [9.741, 10.307, 22.437], [2.744, 3.582, 21.052], [9.743, 3.583, 21.05], [7.99, 9.162, 22.856], [4.496, 3.913, 22.863], [9.35, 3.208, 16.889], [1.15, 4.455, 16.422], [4.73, 7.498, 19.057], [4.779, 2.31, 19.079], [4.489, 1.103, 22.809], [9.743, 8.832, 21.047], [2.743, 8.834, 21.047], [8.351, 10.547, 18.658], [7.992, 7.721, 21.331], [4.375, 3.218, 17.308], [2.794, 2.166, 16.785], [4.492, 7.721, 21.332], [2.744, 5.057, 22.439], [0.496, 2.246, 18.913], [0.994, 6.352, 22.807], [7.351, 10.344, 11.95], [6.475, 6.305, 18.683], [7.919, 2.582, 19.294], [7.798, 8.616, 13.953], [-0.136, 5.922, 17.116], [9.145, 2.015, 11.19], [7.994, 3.914, 22.863], [5.9, 10.002, 17.828], [9.74, 6.304, 20.851], [3.275, 4.844, 17.852], [7.993, 2.47, 21.338], [5.939, 0.527, 14.346], [0.992, 3.91, 22.866], [2.735, 1.055, 20.852], [3.984, 6.991, 16.162], [2.743, 6.306, 20.852], [9.738, 1.054, 20.853], [0.888, 2.398, 16.432], [4.492, 9.161, 22.86], [6.24, 1.055, 20.852], [7.531, 4.138, 16.333], [6.372, 2.409, 16.913], [0.99, 1.102, 22.811], [6.244, 6.305, 20.849], [6.246, 3.584, 21.049], [2.741, 10.308, 22.437], [2.889, 9.445, 16.803], [7.185, 3.349, 12.036], [2.923, 5.522, 16.174], [1.115, 8.982, 16.806], [10.268, 2.1, 12.778], [7.54, 10.502, 14.157], [1.819, 6.028, 14.741], [3.948, 4.293, 15.431], [0.319, 5.179, 18.831], [5.541, 5.309, 12.376], [0.655, 8.509, 14.884], [7.031, 4.401, 14.433], [0.324, 0.355, 16.949], [9.5, 8.031, 16.754], [10.137, 7.236, 12.804]]}, "run_times": ["melt and quench of 2 cells with the learned potential PET-MAD, 64 runs (159 atoms): 2,509 to 5,052 s each on 4 vCPUs (AMD EPYC, Intel Xeon).", "r²SCAN relaxation, 128 runs (159 atoms): 104 to 680 s each on 16 vCPUs (AMD EPYC, Intel Xeon).", "HSE06 single point, 4 runs (159 atoms): 399 to 726 s each on 16 vCPUs (AMD EPYC)."]}